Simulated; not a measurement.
{"formula": "MgPdZnGa2", "space_group": "P2_1/m", "property": "plasma frequency and Fermi velocity", "method": {"name": "r²SCAN", "program": "The DFT code and BoltzTraP2 26.3.1", "known_error": "In our tests on 28 metals, its plasma frequencies missed the measured ones by 13% in the median and were mostly too high, most of all in the magnets Fe and FeSn, at 1.7 and 2.6 times the measured."}, "notes": ["BoltzTraP2 interpolated the bands from 920 irreducible k-points. The sums over the Fermi surface are at 300 K, without spin–orbit coupling. The plasma frequency is Drude's, unscreened. All electrons are taken to have one mean free path λ, which isn't calculated. Correlations that make electrons heavier are left out."], "values": {"plasma_frequency_eV": 4.78, "rms_fermi_velocity_1e5_m_per_s": 8.19, "resistivity_times_mean_free_path_1e-16_ohm_m2": 19.0, "lowest_plasma_frequency_eV": 3.21, "highest_plasma_frequency_eV": 5.48, "resistivity_times_mean_free_path_along_best_axis_1e-16_ohm_m2": 15.3, "resistivity_times_mean_free_path_along_worst_axis_1e-16_ohm_m2": 35.9}, "structure": {"cell": {"a": 4.951, "b": 4.349, "c": 8.082, "beta": 104.84}, "sites": [["Mg", "2e", -0.0095, 0.25, 0.2333], ["Pd", "2e", 0.8082, 0.25, 0.8843], ["Zn", "2e", 0.8616, 0.25, 0.5467], ["Ga", "2e", 0.3406, 0.25, 0.9716], ["Ga", "2e", 0.3968, 0.25, 0.6254]], "relaxed_in": "r²SCAN", "starting_structure": "a calculated one from the Alexandria database"}, "ground_state": {"method": "r²SCAN", "program": "dft", "energy_above_hull_meV_per_atom": 41, "magnetic_order": "none"}, "notes_on_the_results": {"notes": ["The plasma frequency is 5.48 eV at 2° from a, 5.31 along b and 3.21 at 2° from the normal to the ab plane, with a root mean square of 4.78. On their own k-mesh, these sums have 0.22 states per eV and atom at the Fermi level.", "The resistivity times λ is 15.3 × 10⁻¹⁶ Ω m² at 2° from a, 15.4 along b and 35.9 at 2° from the normal to the ab plane, with a harmonic mean of 19.0."]}, "run_times": {"this_property": ["r²SCAN single point with band energies, 5 runs (10 atoms, 270 k-points): from 13 s (bands at 140 k-points) to 22 s (bands at 920 k-points) on 16 vCPUs (AMD EPYC), summing to 80 s.", "BoltzTraP2, band interpolation and Boltzmann transport, 3 runs (10 atoms): from 6 s (5 bands, 140 irreducible k-points) to 15 s (6 bands, 920 irreducible k-points) on 4 vCPUs (AMD EPYC), summing to 30 s.", "Together these used 23 vCPU-minutes."]}}